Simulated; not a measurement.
{"formula": "Cu3ScSe3", "space_group": "R-3", "property": "relaxed structure and formation energy", "method": {"name": "r²SCAN", "program": "dft", "known_error": "On compounds other than oxides and halides in our tests, it missed measured formation enthalpies by 0.06 eV per atom and volumes by 1.6% on average. Its competing phases and elements may have used any of our builds. Put on one zero, their energies agreed within 0.13 meV per atom in nine of ten, but about one magnetic run in fifty ended in another state."}, "notes": ["A learned potential took the relaxation's first steps, and DFT finished it. No distortion of lower symmetry was looked for, except any that an order of spins or orbitals brings, so the crystal may be unstable against one.", "The hull is built from a list of measured and predicted phases of these elements, in the same method. Most of those were relaxed by a learned potential and then loosely by DFT, which in a few left the potential's cell as it was.", "In our tests the cohesive energies of 22 transition metals missed by 0.4 eV per atom on average, and a compound carries its elements' errors in proportion.", "The formation energy is relative to fcc Cu, hcp Sc (ferromagnetic in r²SCAN, unlike the real metal; the moments lower that metal by about 40 meV per Sc atom) and trigonal Se.", "Our list of phases has no other structure of this formula, so none was compared.", "The relaxed crystal is itself among the listed phases, one from the Materials Project.", "r²SCAN puts Cu's and Ag's filled d levels too high, so such a compound's gap is typically 0.6 to 1.1 eV too narrow, and can close."], "values": {"formation_energy_eV_per_atom": -0.783, "energy_above_hull_meV_per_atom": 24, "cohesive_energy_eV_per_atom": 4.11, "band_gap_eV": 1.02, "gap_is_direct": false, "least_direct_gap_eV": 1.09, "density_g_per_cm3": 6.07, "volume_Å3_per_atom": 18.47, "magnetic_order": "none", "dimensions_of_bonding": 3, "is_polar": false, "nearest_neighbours_Å": {"Cu–Se": 2.4, "Sc–Se": 2.73}, "neighbours": {"Cu": "4 Se at 2.40 to 2.51 Å, 3 Cu (2 at 2.68 and 1 at 2.80 Å) and 2 Sc at 3.32 Å [CuSe₄ tetrahedron, angles 102 to 116°]", "Sc": "6 Se (3 at 2.73 and 3 at 2.74 Å) and 6 Cu at 3.32 Å [ScSe₆ octahedron, angles 87 to 93°]", "Se": "4 Cu at 2.40 to 2.51 Å and 2 Sc at 2.73 and 2.74 Å"}, "shortest_distances_of_other_pairs_Å": {"Sc–Sc": 3.93}, "lowest_mixture_of_other_formulas": [{"formula": "CuScSe2", "space_group": "C2/m", "share_of_atoms": 0.571, "formation_energy_eV_per_atom": -1.293, "structure_is_from": "the Materials Project"}, {"formula": "Cu3Se2", "space_group": "P-42_1m", "share_of_atoms": 0.357, "formation_energy_eV_per_atom": -0.191, "structure_is_from": "the Materials Project"}, {"formula": "Cu", "share_of_atoms": 0.071}], "energy_above_that_mixture_meV_per_atom": 24}, "measured": ["Measured on Cu3ScSe3 (trigonal, Cu2Gd2/3Se2 type): density 6.34 g/cm³ (X-ray).", "Measured on Cu3ScSe3 (trigonal, P-3): density 6.5 g/cm³ (X-ray)."], "structure": {"cell": {"a": 6.813, "c": 19.297}, "sites": [["Cu", "18f", -0.0006, 0.3474, 0.1278], ["Sc", "6c", 0, 0, 0.3333], ["Se", "18f", 0.0011, 0.3297, 0.9221]], "relaxed_in": "r²SCAN", "before_relaxation": {"source": "a calculated one from the Materials Project", "space_group": "R-3", "cell": {"a": 6.818, "c": 19.16}, "sites": [["Cu", "18f", 0.001, 0.3502, 0.1267], ["Sc", "6c", 0, 0, 0.3338], ["Se", "18f", 0.0016, 0.3273, 0.9228]]}}, "notes_on_the_results": {"notes": ["Through its 4 Se, Cu shares edges with 3 Cu and 2 Sc, and corners with 6 Cu (Cu–Se–Cu 103 to 110°) and 4 Sc. Through its 6 Se, Sc shares edges with 6 Cu and 3 Sc, and corners with 12 Cu.", "No moments survive from a start with parallel spins.", "The band gap is indirect, from Γ to the zone-boundary point k = (0.5, 0, 0.5). The least direct gap lies at Γ. Here k is in the reciprocal axes of the conventional cell."]}, "run_times": {"relaxation_and_ground_state": ["The learned potential PET-MAD, first guess at the structure, which DFT may not use (14 atoms): 11 s on 4 vCPUs (AMD EPYC).", "r²SCAN single point, 2 runs (14 atoms): 12 s (50 k-points, spin-polarised) and 25 s (196 k-points) on 4 vCPUs (AMD EPYC).", "r²SCAN relaxation (14 atoms, 50 k-points, 5 steps): 5 s on 16 vCPUs (AMD EPYC).", "r²SCAN single point with band energies, 2 runs (14 atoms, 50 k-points): 10 s (bands at 10 k-points) and 13 s (bands at 41 k-points) on 4 vCPUs.", "Together these used 6.1 vCPU-minutes."]}}